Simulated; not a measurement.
{"formula": "Sr2CrPt4Ge3", "space_group": "P-4m2", "property": "orbital make-up of the electronic states", "method": {"name": "r²SCAN, with Löwdin's projections of the states", "program": "our DFT code", "known_error": "In our tests on 61 crystals, our DFT code and VASP agreed within 0.05 eV on a centre and 1 point on a share nine times in ten, but another choice of orbitals often changes a share by 10 to 60% of itself, and typically moves a centre by 0.1 eV, or by 0.3 for an early metal's d and 0.7 for a metal's p."}, "notes": ["Our DFT code projects the states on free atoms' orbitals, made orthogonal by Löwdin's method, and our own script averages over energy, so counts and shares are approximate.", "A shell's centre is the mean energy of the middle 80% of its filled states, over all its element's atoms, and its marks are the means around their 10% and 90% points. Its count includes its share of the bonds, so a formally empty shell has one too.", "Energies are from the Fermi level, and states are counted down to −12 eV, or −17 for Cr 3d, Ge 4s and Ge 4p. A shell may have gaps between its marks, so its centre is a mean and needn't be a level. Weight in a distant band can pull a mark far out, and the centre too.", "Densities of states are of both spins, and are converged to about 5%, except beside narrow peaks and in dips. Those at the Fermi level are averaged over about 0.1 eV, so beside a steep edge they take in its tail.", "The rest of the states lies in shells that aren't named, such as most elements' outer s, or in no orbital, as between the atoms. Most metals' empty p shells aren't projected on, so their neighbours' counts and shares take in part of that weight.", "The empty d shell of Sr is projected on for the shares, and not for the counts.", "The d shell of Sr is wide enough to take in part of the neighbours' states, so its weight at the Fermi level can be too high.", "These states are calculated without spin–orbit coupling, which would split Pt 5d.", "The remaining notes are on the crystal's structure and ground state.", "r²SCAN puts the magnetic metals Cr, Fe and Co too low in energy beside many of their compounds, so one that has been made can seem unstable, most of all where that element is among its competing phases.", "r²SCAN can give a metal moments that are too large, or that the real one lacks, and can choose the wrong order."], "values": {"filled_shells": {"Cr 3d": {"electrons_per_atom": 5.0, "centre_eV": -1.62, "lower_mark_eV": -4.2, "upper_mark_eV": -0.4}, "Pt 5d": {"electrons_per_atom": 9.1, "centre_eV": -3.66, "lower_mark_eV": -5.3, "upper_mark_eV": -1.9}, "Ge 4s": {"electrons_per_atom": 1.5, "centre_eV": -9.03, "lower_mark_eV": -10.4, "upper_mark_eV": -2.4}, "Ge 4p": {"electrons_per_atom": 3.1, "centre_eV": -3.65, "lower_mark_eV": -5.9, "upper_mark_eV": -0.5}}, "states_at_the_fermi_level_per_eV_per_atom": 0.43, "mean_states_per_eV_per_atom_in_ranges_from_the_fermi_level": {"−1.5 to 0 eV": 0.66, "−0.3 to 0 eV": 0.69, "0 to 0.3 eV": 0.36, "0 to 1.5 eV": 0.42}, "shares_at_the_fermi_level_percent": {"Pt 5d": 33, "Ge 4p": 32, "Sr 4d": 14, "Cr 3d": 9, "Ge 4s": 3, "the rest": 10}, "states_at_the_fermi_level_per_eV_per_atom_of_its_element": {"Sr 4d": 0.3, "Cr 3d": 0.39, "Pt 5d": 0.36, "Ge 4s": 0.04, "Ge 4p": 0.46}}, "structure": {"cell": {"a": 4.305, "c": 10.563}, "sites": [["Sr", "2g", 0, 0.5, 0.2507], ["Cr", "1a", 0, 0, 0], ["Pt", "1c", 0.5, 0.5, 0.5], ["Pt", "1d", 0, 0, 0.5], ["Pt", "2g", 0, 0.5, 0.8662], ["Ge", "1b", 0.5, 0.5, 0], ["Ge", "2g", 0, 0.5, 0.6297]], "relaxed_in": "r²SCAN", "starting_structure": "a calculated one from the Alexandria database"}, "ground_state": {"method": "r²SCAN", "program": "our DFT code", "energy_above_hull_meV_per_atom": 55, "magnetic_order": "antiferromagnetic"}, "notes_on_the_results": {"notes": ["Within 1.5 eV of the Fermi level the density of states, per eV and atom and averaged over about 0.1 eV, is highest (0.87) at −1.05 eV. It stays above half of that from −1.48 to −0.03 eV. Within 1.5 eV of the Fermi level it is lowest (0.33) at the upper end of that range."]}, "run_times": {"this_property": ["Our DFT code, r²SCAN single point with density of states, 2 runs (20 atoms, 6×6×6 k-mesh, 11×11×11 k-mesh for the density of states, spin-polarised): 3.6 to 3.9 min each on 16 vCPUs (AMD EPYC).", "Of these, the runs added for the analysis of the shells (methods run: r²SCAN) used 58 vCPU-minutes.", "Of these, the runs added for the analysis of the Fermi level (methods run: r²SCAN) used 62 vCPU-minutes.", "A calculation may also rest on runs that weren't added for it."]}}